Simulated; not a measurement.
{"formula": "NaHgAlCl4", "space_group": "P2_1/m", "property": "electric field gradients and quadrupole couplings", "method": {"name": "r²SCAN+rVV10", "program": "dft", "known_error": "These runs use's own PAW data, which differ from the ground state's."}, "notes": ["The gradients are for atoms at rest. Vzz is the tensor's principal value of largest size. A coupling is the size of eQVzz/h, for the isotope's tabulated quadrupole moment Q (Stone, IAEA, INDC(NDS)-0833, 2021). A site's number counts its element's sites in the structure's order.", "Spin–orbit coupling is left out, which can move the gradients at and beside Hg. In our tests it moved some heavy elements' by next to nothing, and Bi's in Bi₂Se₃ by over half.", "We haven't compared a gradient at Hg with measurement, so the known error doesn't cover it.", "The remaining notes are on the crystal's structure and ground state.", "The gap of a halide in r²SCAN+rVV10 is typically 25 to 35% too narrow, by our tests."], "caution": "The crystal's structure or ground state is in some doubt; see the notes after the results.", "structure": {"cell": {"a": 6.728, "b": 6.779, "c": 9.069, "beta": 100.81}, "sites": [["Na", "2e", 0.1903, 0.25, 0.4369], ["Hg", "2e", 0.8789, 0.25, 0.9564], ["Al", "2e", 0.6637, 0.25, 0.3367], ["Cl", "2e", 0.3799, 0.25, 0.1872], ["Cl", "2e", 0.6092, 0.25, 0.5641], ["Cl", "4f", 0.149, 0.499, 0.6875]], "relaxed_in": "r²SCAN+rVV10", "starting_structure": "a calculated one from the Alexandria database"}, "values": {"sites": {"Na": {"Vzz_1e21_V_per_m2": 0.45, "asymmetry": 0.51, "isotope": "23Na", "quadrupole_coupling_size_MHz": 1.14, "highest_NQR_line_MHz": 0.595}, "Hg": {"Vzz_1e21_V_per_m2": -2.13, "asymmetry": 0.44, "Vzz_axis": "along b", "isotope": "201Hg", "quadrupole_coupling_size_MHz": 19.9, "highest_NQR_line_MHz": 10.3}, "Al": {"Vzz_1e21_V_per_m2": -1.12, "asymmetry": 0.01, "isotope": "27Al", "quadrupole_coupling_size_MHz": 3.98, "highest_NQR_line_MHz": 1.19}, "Cl1": {"Vzz_1e21_V_per_m2": 11.5, "asymmetry": 0.25, "isotope": "35Cl", "quadrupole_coupling_size_MHz": 22.8, "highest_NQR_line_MHz": 11.5}, "Cl2": {"Vzz_1e21_V_per_m2": 10.2, "asymmetry": 0.12, "isotope": "35Cl", "quadrupole_coupling_size_MHz": 20.2, "highest_NQR_line_MHz": 10.1}, "Cl3": {"Vzz_1e21_V_per_m2": 10.5, "asymmetry": 0.09, "isotope": "35Cl", "quadrupole_coupling_size_MHz": 20.8, "highest_NQR_line_MHz": 10.4}}}, "ground_state": {"method": "r²SCAN+rVV10", "program": "dft", "energy_above_hull_meV_per_atom": 78, "magnetic_order": "none"}, "notes_on_the_results": {"notes": ["The remaining notes are on the crystal's structure and ground state.", "The crystal's relaxation moved far from the starting structure."]}, "run_times": {"this_property": ["r²SCAN+rVV10 single point with electric field gradients (14 atoms, 96 k-points): 28 s on 4 vCPUs (Intel Xeon)."]}}